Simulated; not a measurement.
{"formula": "K3NdSm2Se6", "space_group": "C2/m", "property": "refractive index and optical absorption", "method": {"name": "r²SCAN+rVV10 by independent particles, moved to HSE06's gap, without excitons, local fields, phonons or spin–orbit coupling", "program": "our DFT code", "known_error": "We have no test with 4f electrons held in the core, and in our tests on 54 other crystals with direct gaps over 1.2 eV, it missed the refractive index measured below the gap by 3% on average."}, "notes": ["The 4f electrons of Nd and Sm are held in the core, so every transition from or to them is missing, and the real crystal can absorb light below these onsets.", "The onsets share the error of HSE06's gap. In our tests on six semiconductors with 4f electrons in the core, HSE06's gap was narrower than the measured one, mostly an edge of absorption, by 0.35 eV on average and by up to 0.6.", "Coordinates of k are in the reciprocal axes of the conventional cell.", "The remaining notes are on the crystal's structure and ground state.", "Nd and Sm are calculated as trivalent, with their 4f electrons held in the core, so those moments and levels are left out. Their PAW files are pslibrary's, regenerated with an added f projector that was set by agreement with VASP.", "Sm's empty 4f level may really lie below the conduction band, and narrow the gap.", "The gap in r²SCAN+rVV10 is usually too narrow, unless a real 4f level lies inside it."], "structure": {"cell": {"a": 7.403, "b": 12.82, "c": 7.958, "beta": 108.07}, "sites": [["K", "2a", 0, 0, 0], ["K", "4g", 0, 0.334, 0], ["Nd", "2d", 0, 0.5, 0.5], ["Sm", "4h", 0, 0.1668, 0.5], ["Se", "4i", 0.2343, 0, 0.7125], ["Se", "8j", 0.2393, 0.3317, 0.7127]], "relaxed_in": "r²SCAN+rVV10", "starting_structure": "a calculated one from the Alexandria database"}, "values": {"refractive_index_at_long_wavelengths": 2.29, "electronic_permittivity": 5.26, "refractive_index_at_589_nm": 2.45, "refractive_index_at_589_nm_by_polarisation": {"perpendicular to the ab plane": 2.32, "along b": 2.51, "along a": 2.51}, "birefringence_at_long_wavelengths": 0.137, "birefringence_at_589_nm": 0.191, "abbe_number": 9.9, "onset_of_direct_absorption_at_1_per_μm_eV": 3.28, "onset_above_band_gap_eV": 0.65, "onset_of_direct_absorption_at_10_per_μm_eV": 3.4, "direct_absorption_at_589_nm_per_μm": 0, "efficiency_of_an_ideal_solar_cell_0.5_μm_thick_by_direct_absorption_percent": 1.9}, "ground_state": {"method": "r²SCAN+rVV10", "program": "our DFT code", "energy_above_hull_meV_per_atom": 1, "magnetic_order_without_4f_moments": "none"}, "notes_on_the_results": {"notes": ["Every transition is moved up by 0.50 eV, which makes the least direct gap 3.09 eV, as in HSE06. The band gap in HSE06 is 2.64 eV, and without phonons nothing is absorbed between the two.", "The transition across r²SCAN+rVV10's least direct gap, at a point near k = (0, 0.84, 0), is forbidden or nearly so: its Kane energy 2|p|²/m is under 0.01 eV. The first transition at that point whose mean Kane energy is 1 eV or more lies 0.37 eV higher.", "Some polarisation reaches 1 per μm at 3.28 eV, and at 3.37 eV all of them do, a spread of 0.09 eV. The first polarisation lies along b and the last perpendicular to the ab plane, 90° apart.", "Up to 10 eV, the mean ε₂, smoothed by 0.1 eV, has peaks of 8.8 at 3.9 eV, 8.8 at 6.8 eV and 8.1 at 7.4 eV.", "Sunlight (AM1.5G) offers 4.6 mA/cm² above the band gap of 2.64 eV, of which a film 500 nm thick on a mirror, with no reflection at its front, absorbs 0.9 by direct transitions. With only the radiative loss of a perfect absorber with that gap, a film's efficiency would be 1.9%. With so indirect a gap a real film also absorbs with a phonon's help, as silicon does, and could be far more efficient."]}, "run_times": {"this_property": ["Our DFT code, HSE06 single point with band energies (12 atoms, 3×3×3 k-mesh, bands at 7 k-points): 4.0 min on 16 vCPUs (Intel Xeon).", "Our DFT code, r²SCAN+rVV10 single point with independent-particle optics (12 atoms, 48 k-points, 157 bands, k·p interpolation between the k-points): 3.4 min on 4 vCPUs (Intel Xeon).", "Our DFT code, r²SCAN+rVV10 single point with independent-particle optics (12 atoms, 48 k-points, 1 k-point for the optics, 42 empty bands): 64 s on 4 vCPUs (Intel Xeon).", "Together these used 82 vCPU-minutes."]}}